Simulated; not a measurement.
{"property": "how strain changes a hop's barrier", "host": "diamond", "formula": "C", "defect": "an interstitial Cu", "symbol": "Cu_i", "method": "Plane-wave PAW DFT, in a supercell of 256 sites with one k-point away from Γ, Gaussian smearing of 0.01 eV and no symmetry, at 0 K and without vibrations, dispersion or spin–orbit coupling. The starts are the lowest form and the highest saddle of the lowest path for long-range travel that a search with elastic bands had found in r²SCAN, without strain and with an older build. r²SCAN relaxed the atoms to 0.005 eV/Å without strain, and to 0.01 at each strain of the series. The saddle, to twice those forces, came from a minimum-mode search that tested its curvature and order once but not its ends, and was mostly followed by relaxations across that mode and our own Newton steps along it. HSE06 and PBEsol each moved the atoms again, without strain. Each method has its own lattice and elastic constants, and its cutoff's middle is 450 eV in r²SCAN, 390 eV in HSE06 and 390 eV in PBEsol. Each relaxed cell was searched for lower electronic states, with an open shell's net spin held. A strained one starts from the unstrained structure and magnetic order, so another form may come lower under strain. Dipoles come from the stress less the perfect supercell's, averaged over the defect's own symmetry.", "known_error": "This kind missed its check against measurements. The main methods missed five measured migration volumes, all small, by 93% of their mean size on average. Only one was in a host with a gap, germanium, where r²SCAN has the right sign but over twice the size. No saddle's anisotropy was checked. A migration volume can depend on the supercell's size, mostly in oxides and Ge. In r²SCAN a larger supercell changed 13 of 77 migration volumes by over 10% and 0.5 Å³, with a median of 19% among those. Ten of them were among the 32 in oxides, and two among the five in Ge.", "definitions": "Strain and stress are positive in tension. The conventional cell's a lies along x and its b in the plane of x and y, and tensors are listed as xx, yy, zz, yz, xz and xy. The elastic dipole is minus the formation energy's slope in the strain, with the atoms' chemical potentials fixed. The relaxation volume is that energy's slope in the pressure, where 1 Å³ is 6.24 meV/GPa. It's the crystal's change of volume at a fixed number of sites. An atom's listed neighbours are only its nearest, and may leave out bonds that are over about a tenth longer. The barrier is the saddle's energy over the lowest form's, which needn't lie beside it, and leaves out the defect's formation. The migration dipole is the saddle's less the mean over the lowest form's orientations, and a positive migration volume means that pressure raises the barrier. Under biaxial strain the crystal is a film on the named plane with a free face, and under uniaxial stress a bar along the named direction with free sides, both by linear elasticity. Slopes are for the printed orientation under each equivalent plane or direction. The series takes at each sign the one that lowers the energy most, as if the defect could turn, and does so for the form and the saddle separately, so it gives the easiest copy of this hop, which needn't be enough for long-range travel. The barrier's slopes hold only while a strain splits the lowest form's orientations by less than kT.", "notes": ["Another form lay within 0.15 eV of the lowest, and could fall below it under strain.", "Another path's top lay within 0.15 eV of this saddle, and could come lower under strain.", "This charge needn't be the stable one at a given Fermi level."], "host_crystal": {"space_group": "Fd-3m", "a_b_c_Å": {"r²SCAN": [3.56, 3.56, 3.56], "HSE06": [3.545, 3.545, 3.545], "PBEsol": [3.554, 3.554, 3.554]}, "volume_per_atom_Å3": {"r²SCAN": 5.64, "HSE06": 5.57, "PBEsol": 5.61}, "bulk_modulus_GPa": {"r²SCAN": 451, "HSE06": 471, "PBEsol": 451}, "elastic_constants_in_r²SCAN_GPa": {"C11": 1113, "C12": 120, "C44": 588}, "band_gap_eV": {"r²SCAN": 4.36, "HSE06": 5.33, "PBEsol": 4.03}, "gap_under_pressure_meV_per_GPa": {"r²SCAN": 5.1, "HSE06": 5.3, "PBEsol": 5.0}}, "lowest_form": {"charge": 0, "net_spin_μB": 1, "structure_in_r²SCAN": {"point_group_within_0.04_Å": "2/m", "in_words": "One Cu lies between the sites, with 6 C at 1.74 to 1.78 Å and 1 C at 2.28 Å. The host's other largest moves are C by 0.37 Å, C by 0.37 Å, C by 0.37 Å and C by 0.37 Å. The largest moments, in μB, are 0.16 on C, 0.16 on C, 0.15 on C and 0.15 on C.", "nearest_atoms_Å": ["Cu 0.00 0.00 0.00", "C 0.64 1.59 -0.27", "C -0.67 0.29 -1.58", "C 0.64 -0.27 1.59", "C -0.67 -1.58 0.29", "C 1.56 0.60 0.60", "C -1.58 -0.58 -0.58", "C 1.29 -1.33 -1.33"]}, "Bader_charges_and_volumes_in_r²SCAN": "Cu +0.81 e and 6.0 Å³", "elastic_dipole_eV": {"r²SCAN": [48.5, 46.8, 46.8, 19.8, 24.6, 24.6], "HSE06": [49.9, 47.1, 47.1, 20.1, 25.4, 25.4], "PBEsol": [46.9, 45.6, 45.6, 18.8, 23.1, 23.1]}, "relaxation_volume_Å3": {"r²SCAN": 16.8, "HSE06": 16.4, "PBEsol": 16.4}}, "saddle": {"charge": 0, "net_spin_μB": 1, "structure_in_r²SCAN": {"point_group_within_0.04_Å": "m", "in_words": "One Cu lies between the sites, with 9 C at 1.68 to 1.98 Å and 1 C at 2.21 Å. One C has 3 C at 1.41 to 1.55 Å and 1 Cu at 1.68 Å, and lies 0.51 Å from a site of C, which in the perfect crystal has 4 neighbours at a mean 1.54 Å. The host's other largest moves are C by 0.40 Å. The largest moments, in μB, are 0.26 on C, 0.21 on C and 0.14 on Cu.", "nearest_atoms_Å": ["C -0.58 -0.58 0.19", "Cu 0.58 0.58 -0.19", "C -1.22 -1.22 1.27", "C 0.57 -1.29 -0.57", "C -1.29 0.57 -0.57", "C 1.71 1.71 0.49", "C 0.85 0.85 1.52", "C 1.57 -0.28 -1.51", "C -0.28 1.57 -1.51", "C 2.53 0.68 -0.52", "C 0.68 2.53 -0.52", "C 0.65 0.65 -2.39"]}, "Bader_charges_and_volumes_in_r²SCAN": "Cu +0.79 e and 6.0 Å³; C -0.23 e and 5.8 Å³", "elastic_dipole_eV": {"r²SCAN": [45.0, 45.0, 43.3, 11.1, 11.1, 19.3], "HSE06": [45.8, 45.8, 43.6, 11.6, 11.6, 19.5], "PBEsol": [44.0, 44.0, 42.4, 10.5, 10.5, 18.4]}, "relaxation_volume_Å3": {"r²SCAN": 15.8, "HSE06": 15.3, "PBEsol": 15.4}}, "hop": {"largest_moves_between_its_ends": "Cu by (-0.9, 0.9, 0.0) Å", "barrier_eV": {"r²SCAN": 0.21, "HSE06": 0.05, "PBEsol": 0.15}, "migration_dipole_eV": {"r²SCAN": [-2.3, -2.3, -4.0, 11.1, 11.1, 19.3], "HSE06": [-2.2, -2.2, -4.4, 11.6, 11.6, 19.5], "PBEsol": [-2.1, -2.1, -3.7, 10.5, 10.5, 18.4]}, "migration_volume_Å3": {"r²SCAN": -1.0, "HSE06": -1.0, "PBEsol": -0.9}, "slopes_of_the_barrier": {"meV_per_%_of_biaxial_strain": {"(0 0 1)": {"r²SCAN": 38, "HSE06": 34, "PBEsol": 32}, "(0 1 0), (1 0 0)": {"r²SCAN": 59, "HSE06": 61, "PBEsol": 52}}, "meV_per_%_of_strain_under_uniaxial_stress": {"[1 1 0]": {"r²SCAN": -176, "HSE06": -180, "PBEsol": -170}, "[1 -1 0]": {"r²SCAN": 214, "HSE06": 214, "PBEsol": 202}, "[1 0 -1], [0 1 -1]": {"r²SCAN": 141, "HSE06": 148, "PBEsol": 132}, "[0 1 1], [1 0 1]": {"r²SCAN": -83, "HSE06": -87, "PBEsol": -81}}}, "classical_rates_with_an_assumed_prefactor_of_1e13_per_s": {"at_400_°C": "A method's barrier is under 3 kT, so such a rate doesn't apply.", "at_1000_°C": "A method's barrier is under 3 kT, so such a rate doesn't apply."}}, "agreement_of_the_methods": "Each of the defect's volumes and slopes has 3 methods. Of the 9 that aren't close to zero, they agree on every sign, and their range is a median 7% of the largest size.", "series_in_r²SCAN": {"hydrostatic_pressure": {"volume_change_%": [-1.5, 0.0, 1.5], "pressure_GPa": [6.97, 0.0, -6.56], "lowest_form": {"change_in_formation_energy_meV": [720, 0, -700], "mean_distance_from_Cu_to_its_6_nearest_C_Å": [1.744, 1.751, 1.759]}, "saddle": {"change_in_formation_energy_meV": [676, 0, -657], "mean_distance_from_Cu_to_its_5_nearest_C_Å": [1.77, 1.778, 1.786]}, "barrier_eV": [0.166, 0.21, 0.253]}, "biaxial_strain_on_(0 0 1)_unless_another_is_named": {"strain_%": [-2.0, -1.0, 0.0, 1.0, 2.0], "stress_GPa": [-26.07, -12.54, 0.0, 11.62, 22.38], "volume_change_per_unit_strain": 1.78, "lowest_form": {"plane": ["(1 0 0)", "(1 0 0)", null, "(0 0 1)", "(0 0 1)"], "change_in_formation_energy_meV": [1689, 838, 0, -841, -1660], "mean_distance_from_Cu_to_its_6_nearest_C_Å": [1.739, 1.745, 1.751, 1.761, 1.771]}, "saddle": {"plane": ["(0 1 0)", "(0 1 0)", null, "(0 0 1)", "(0 0 1)"], "change_in_formation_energy_meV": [1606, 794, 0, -797, -1576], "mean_distance_from_Cu_to_its_5_nearest_C_Å": [1.757, 1.768, 1.778, 1.786, 1.794]}, "barrier_eV": [0.127, 0.166, 0.21, 0.253, 0.294]}, "uniaxial_stress_along_[1 1 0]_unless_another_is_named": {"strain_%": [-1.0, 0.0, 1.0], "stress_GPa": [-12.3, 0.0, 11.54], "volume_change_per_unit_strain": 0.88, "lowest_form": {"direction": ["[1 -1 0]", null, "[1 1 0]"], "change_in_formation_energy_meV": [169, 0, -665], "mean_distance_from_Cu_to_its_6_nearest_C_Å": [1.75, 1.751, 1.759]}, "saddle": {"direction": ["[1 -1 0]", null, "[1 1 0]"], "change_in_formation_energy_meV": [200, 0, -594], "mean_distance_from_Cu_to_its_5_nearest_C_Å": [1.775, 1.778, 1.783]}, "barrier_eV": [0.24, 0.21, 0.28]}}, "run_times": ["r²SCAN relaxation and search for lower states of the perfect supercell, in the DFT code (256 atoms): 114 s on 8 vCPUs (AMD EPYC).", "r²SCAN relaxation and search for lower states, in the DFT code (257 atoms): 709 s on 8 vCPUs (Intel Xeon).", "r²SCAN relaxations and searches for lower states under strain of the perfect supercell, in the DFT code, 6 runs (256 atoms): 117 to 241 s each on 8 vCPUs (AMD EPYC).", "r²SCAN relaxations and searches for lower states under strain, in the DFT code (257 atoms): 1,166 s on 8 vCPUs (AMD EPYC).", "r²SCAN saddle search and search for lower states, in the DFT code (257 atoms): 1,840 s on 8 vCPUs (Intel Xeon).", "r²SCAN saddle searches and searches for lower states under strain, in the DFT code (257 atoms): 1,282 s on 8 vCPUs (AMD EPYC).", "HSE06 relaxation and search for lower states of the perfect supercell, in the DFT code (256 atoms): 571 s on 8 vCPUs (AMD EPYC).", "HSE06 relaxation and search for lower states, in the DFT code (257 atoms): 33 s on one H200.", "HSE06 saddle search and search for lower states, in the DFT code (257 atoms): 32 s on one H200.", "PBEsol relaxation and search for lower states of the perfect supercell, in the DFT code (256 atoms): 39 s on 8 vCPUs (AMD EPYC).", "PBEsol relaxation and search for lower states, in the DFT code (257 atoms): 181 s on 8 vCPUs (Intel Xeon).", "PBEsol saddle search and search for lower states, in the DFT code (257 atoms): 155 s on 8 vCPUs (AMD EPYC)."]}